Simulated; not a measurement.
{"formula": "YScSb", "space_group": "P4/nmm", "property": "magnetic ordering temperature, exchange couplings and magnons", "method": {"name": "r²SCAN linear response, with a classical Monte Carlo", "program": "The DFT code and UppASD 6.0.2"}, "notes": ["The spins are turned slightly, with all the electrons free to relax, and the energy is mapped on E = −Σ J e·e over pairs of unit vectors, so a positive J favours parallel spins.", "The Curie–Weiss temperature is much rougher than an ordering temperature, and can have the wrong sign where couplings compete.", "A coupling's neighbours are the number of such pairs that an atom of its first site has, on average.", "The values leave out spin–orbit coupling."], "caution": "Some of these results are doubtful; see the notes after them.", "structure": {"origin_choice": 2, "cell": {"a": 4.341, "c": 8.187}, "sites": [["Y", "2c", 0.25, 0.25, 0.3498], ["Sc", "2a", 0.75, 0.25, 0], ["Sb", "2c", 0.25, 0.25, 0.7356]], "relaxed_in": "r²SCAN", "starting_structure": "a calculated one from the Materials Cloud three-dimensional crystals database, as copied in the data set Massive Atomic Diversity"}, "values": {"curie_temperature_K": 75, "mean_field_temperature_K": 141, "curie_weiss_temperature_K": 141, "model_keeps_the_order": true, "magnon_bandwidth_meV": 644, "mean_spins_with_what_they_induce_μB": {"Sc": 0.35}, "chief_couplings": [{"pair": "Sc–Sc", "distance_Å": 3.07, "neighbours": 4, "J_meV": 12.2}, {"pair": "Sc–Sc", "distance_Å": 4.34, "neighbours": 4, "J_meV": -4.2}, {"pair": "Sc–Sc", "distance_Å": 6.86, "neighbours": 8, "J_meV": 0.22}, {"pair": "Sc–Sc", "distance_Å": 10.23, "neighbours": 8, "J_meV": 0.21}]}, "ground_state": {"method": "r²SCAN", "program": "dft", "energy_above_hull_meV_per_atom": 0, "magnetic_order": "ferromagnetic", "kind_of_order_is_decided_in_this_method": false}, "notes_on_the_results": {"notes": ["In this calculation it is a metal.", "All of one atom's couplings add up to: Sc +36.6 meV. The model fades them out between 12 and 24 Å, and each sum is of the faded ones, though the chief couplings are given whole.", "In the model this order is stable against every small turn, so no spiral, canting or other order lies lower.", "Moments this small change their size as they turn, which the model leaves out, so the temperatures may be wrong by a factor of two or more. Couplings that oppose this order cancel 38% of those that favour it. The Monte Carlo's figure is sensitive to errors in that share.", "The magnons are from linear spin-wave theory without anisotropy, and the stiffness D of ħω = Dq² is 539 meV Å², the geometric mean of three principal values that run from 240 to 800. That is an exchange stiffness A of 0.97 pJ/m. But the long waves depend too much on distant couplings for that to be given as a value. The higher magnons would be broadened by the electrons' spin flips. The model holds these small moments at a fixed size, so its magnons may be far off.", "The response is on a k-mesh of 576 points, with a smearing of 0.1 eV.", "A metal's distant couplings converge slowly. In our test on 142 metals of up to 16 atoms, by the force theorem, a k-mesh 1.5 times as fine, with the couplings faded out by 36 Å, changed the mean-field temperature by a median 1%. It changed those stiffnesses and magnon speeds that we would give as values by a median 3%, and one in ten by over 14%, and it reversed the order's stability against small turns in 9 of the metals.", "The remaining notes are on the crystal's structure and ground state.", "Learned potentials relaxed some other structures of this formula and put them higher, and DFT didn't calculate them, so one may still be lower.", "The magnetic order is undecided, since the lowest states are too close to rank with confidence. DFT often gives a metal weak moments that the real one lacks, so this one's may not be real."]}, "run_times": {"this_property": ["r²SCAN single point (6 atoms, 100 k-points, spin-polarised, light settings): 17 s on 4 vCPUs (Intel Xeon).", "r²SCAN single point with exchange couplings (6 atoms, 576 k-points, spin-polarised): 7.8 min on 8 vCPUs (Intel Xeon).", "UppASD, classical Heisenberg Monte Carlo temperature scan with the model's ground state and spin waves (2 spins and 748 couplings per cell, supercells of some thousands of spins): 6.2 min on 2 vCPUs (AMD EPYC).", "Together these used 76 vCPU-minutes."]}}